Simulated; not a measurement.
{"subject": "Diffusion of Pb along the coincidence interface of Ir(111) with O-terminated α-quartz SiO2(0001)", "series": ["Solutes and the host's own atoms diffusing along the coincidence interface of Ir(111) with O-terminated α-quartz SiO2(0001), in which the moving element changes", "Diffusion of Pb along interfaces of Ir (fcc), in which the liner or cap changes"], "method": "Plane-wave PAW r²SCAN, at a cutoff of 570 eV, with no spin–orbit coupling, zero-point energy, tunnelling or entropy. The periodic cell has 146 sites and one defect, 9.8 Å from its images. Its size is fixed, as are the atoms at its second interface, 12.7 Å away through the Ir and 11.2 Å on the other side. The perfect crystal's cell has 108 sites, and meshes that are about as dense. A learned potential proposed the defect's forms and the hops between them, some of several atoms at once, from 4.5 Å into the Ir, where heights are negative, to 1.0 Å beyond the interface. The guest wasn't tried on the sites of the SiO2 or inside that, where it may lie lower. An optimiser of ours then relaxed on r²SCAN's forces the forms that might be lowest, and the forms and saddles of the lowest routes, aiming at 0.03 eV/Å, on 6 k-points and with a Gaussian smearing of 0.25 eV. Those runs had no spin. It passed by those of the host's hops that the potential, corrected by the case's DFT results, put about 0.3 eV or more under their route's top. Hops in which atoms pass from site to site in a ring round the cell were left out. Each relaxed hop was traced from end to end, in steps that move no atom by more than about 1 Å, so a short one may have no points but its ends and its top. No frequencies were calculated. Each energy is a single point on 31 k-points, with a search for lower electronic states, extrapolated from a smearing of 0.15 eV. There the program solves a few k-points and interpolates to the rest, and the search's trials take a coarser mesh. The other methods are such single points on r²SCAN's deciding structures, on 31 k-points, scaled to their own volume of Ir: PBEsol (510 eV, lengths × 0.9959) and RPBE (510 eV, lengths × 1.011). Lengths, charges and moments are r²SCAN's. A route is a chain of hops that carries Pb on without end, at least partly along the named direction, and its migration barrier is its highest point over that defect's lowest form. A guest and its vacancy or extra atom travel together, within about half the cell's width, so routes on which they part are left out. Each activation energy counts from the lowest state in its own cell, so where the interface binds the mover it can have a higher one than the crystal and still carry more. An activation energy adds the cost of forming that defect from the lowest state of Pb in the same cell, with the host's atoms taken from or given to the perfect crystal.", "known_errors": "In random cases without a gap, a second search, twice as hard and on another potential, changed the easiest direction's value by 0.03 eV on average (2% of the mean value), and by over 0.1 eV in 4 of 32, and the other direction's by 0.02 eV on average (1% of the mean value), and by over 0.1 eV in 3 of 32. In tests, mostly of metals' grain boundaries, a new search in a cell of about twice the area changed the easiest direction's value by 0.15 eV on average (8% of the mean value), and by over 0.1 eV in 7 of 12, and the other direction's by 0.13 eV on average (6% of the mean value), and by over 0.1 eV in 3 of 11. One ordered boundary or interface at 0 K isn't a real one, which is more disordered and has many routes.", "lab_check": "This sort missed its lab check, of activation energies along wires' interfaces. Differences between liners or caps were off by 0.39 eV, or 128% of their measured size. Real liners and caps are often amorphous, and ours are crystals.", "clean_interface": {"method": "r²SCAN", "surface_cells_of_wire_and_partner": [13, 4], "angle_between_their_shortest_lattice_vectors_deg": 13.9, "wire_strain_percent": 0, "partner_principal_strains_percent": [-0.4, -0.4], "wire_thickness_A": 12.7, "partner_thickness_A": 11.1, "wire_atoms_in_a_full_layer": 13, "wire_atoms_added_at_the_interface": 0, "wires_outer_layers": [{"atoms": 13, "spacing_from_the_partners_first_layer_A": 1.86}], "pairs_across_the_interface": {"Ir-O": {"shortest_A": 1.94, "within_2.48_A": {"pairs_per_nm2": 14.4, "mean_A": 2.1}}, "Ir-Si": {"shortest_A": 3.01, "within_3.02_A": {"pairs_per_nm2": 1.2, "mean_A": 3.01}}}, "work_of_parting_one_layer_within_the_wire_J_m2": 5.17, "partner": "Every layer of it has distorted, by 0.25 to 0.74 Å.", "found_by": "learned potentials' searches over translations and the number of the wire's atoms, with the lowest forms relaxed in r²SCAN. The orientation and termination were chosen, and the interface was kept sharp."}, "doubts": ["Some of these results are doubtful; see the notes after them."], "in_the_perfect_crystal": [{"defect": "Pb on a site", "searched": {"PET-MAD": {"starts": 5, "forms": 1}, "r²SCAN": {"forms": 1}}, "forms": [{"form": "A", "Pb": {"neighbours_A": {"Ir": [2.79, 2.79, 2.79, 2.79, 2.79, 2.79, 2.79, 2.79, 2.79, 2.79, 2.79, 2.79]}, "next_atom_beyond_those_A": 3.84, "Voronoi_volume_A3": 15.3, "from_the_nearest_Ir_site_A": 0.0, "Bader_charge_e": 0.83}, "over_the_lowest_form_eV": {"r²SCAN": 0.0}}], "lowest_form_over_the_lowest_state_of_Pb_here_eV": {"r²SCAN": 0.0, "PBEsol": 0.0, "RPBE": 0.0}}, {"defect": "Pb in place of Ir, with one Ir vacancy", "searched": {"PET-MAD": {"starts": 20, "forms": 4, "paths": 8}, "r²SCAN": {"forms": 2, "paths": 2}}, "forms": [{"form": "A", "Pb": {"neighbours_A": {"Ir": [2.69, 2.69, 2.69, 2.69, 2.79, 2.79, 2.91, 2.91, 2.91, 2.91, 3.01]}, "next_atom_beyond_those_A": 3.62, "Voronoi_volume_A3": 17.2, "from_the_nearest_Ir_site_A": 0.28, "Bader_charge_e": 0.8}, "emptiest_Ir_site_before_it_was_emptied": {"neighbours_A": {"Ir": [2.72, 2.72, 2.72, 2.72, 2.72, 2.72, 2.72, 2.72, 2.72, 2.72, 2.72, 2.72]}, "next_atom_beyond_those_A": 3.84, "Voronoi_volume_A3": 14.2}, "nearest_atom_to_that_site_now_A": 2.44, "Pb_to_that_A": 2.44, "over_the_lowest_form_eV": {"r²SCAN": 0.0}}, {"form": "B", "Pb": {"neighbours_A": {"Ir": [2.78, 2.78, 2.78, 2.78, 2.78, 2.79, 2.79, 2.8, 2.8, 2.8, 2.81, 2.81]}, "next_atom_beyond_those_A": 3.83, "Voronoi_volume_A3": 15.4, "from_the_nearest_Ir_site_A": 0.02, "Bader_charge_e": 0.81}, "emptiest_Ir_site_before_it_was_emptied": {"neighbours_A": {"Ir": [2.72, 2.72, 2.72, 2.72, 2.72, 2.72, 2.72, 2.72, 2.72, 2.72, 2.72, 2.72]}, "next_atom_beyond_those_A": 3.84, "Voronoi_volume_A3": 14.2}, "nearest_atom_to_that_site_now_A": 2.62, "Pb_to_that_A": 4.69, "over_the_lowest_form_eV": {"r²SCAN": 0.7}}], "lowest_form_over_the_lowest_state_of_Pb_here_eV": {"r²SCAN": 0.92, "PBEsol": 1.14, "RPBE": 0.85}, "main_hops": [{"hop": 1, "between_forms": ["A", "A"], "atoms_that_move_A": [["Pb", 2.16]], "Pb_at_the_top": {"neighbours_A": {"Ir": [2.54, 2.54, 2.54, 2.54]}, "next_atom_beyond_those_A": 3.05, "Voronoi_volume_A3": 18.8, "Bader_charge_e": 0.84}, "top_over_its_two_ends_eV": {"r²SCAN": [0.52, 0.52]}, "top_over_the_lowest_form_eV": {"r²SCAN": 0.52}}, {"hop": 2, "between_forms": ["A", "B"], "atoms_that_move_A": [["Ir", 2.59]], "Ir_at_the_top": {"neighbours_A": {"Ir": [2.48, 2.48, 2.5, 2.51]}, "next_atom_beyond_those_A": 2.85, "Voronoi_volume_A3": 17.8, "Bader_charge_e": 0.05}, "top_over_its_two_ends_eV": {"r²SCAN": [2.7, 2.0]}, "top_over_the_lowest_form_eV": {"r²SCAN": 2.7}}], "lowest_route_in_any_direction": {"hops_in_a_repeat": 7, "repeat_A": 2.72, "highest_hop": 2, "migration_barrier_eV": {"r²SCAN": 2.7, "PBEsol": 2.83, "RPBE": 2.53}}}, {"defect": "Pb as an interstitial, or on a site beside an interstitial Ir atom", "not_calculated": "The learned potential put this defect's forms, and any routes that it found, over 1 eV above another's."}], "at_the_interface": [{"defect": "Pb on a site", "searched": {"PET-MAD": {"starts": 42, "forms": 25}, "r²SCAN": {"forms": 3}}, "forms": [{"form": "A", "Pb": {"height_A": -0.33, "neighbours_A": {"O": [2.76, 2.78, 3.08, 3.14, 3.27, 3.45], "Ir": [2.8, 2.8, 2.85, 2.86, 2.86, 2.94, 3.15, 3.16, 3.24], "Si": [3.19]}, "next_atom_beyond_those_A": 3.81, "Voronoi_volume_A3": 17.7, "from_the_nearest_Ir_site_A": 0.66, "Bader_charge_e": 0.9}, "over_the_lowest_form_eV": {"r²SCAN": 0.0}}, {"form": "B", "Pb": {"height_A": -0.15, "neighbours_A": {"O": [2.7, 2.81, 3.03, 3.17, 3.18, 3.25], "Ir": [2.83, 2.85, 2.85, 2.87, 2.93, 2.97, 3.28, 3.33, 3.37], "Si": [3.18]}, "next_atom_beyond_those_A": 3.59, "Voronoi_volume_A3": 18.0, "from_the_nearest_Ir_site_A": 0.84, "Bader_charge_e": 0.96}, "over_the_lowest_form_eV": {"r²SCAN": 0.03}}]}, {"defect": "Pb in place of Ir, with one Ir vacancy", "searched": {"PET-MAD": {"starts": 292, "forms": 276, "paths": 235}, "r²SCAN": {"forms": 29, "paths": 11, "further_tops_looked_at": 14}}, "forms": [{"form": "A", "Pb": {"height_A": -0.47, "neighbours_A": {"Ir": [2.73, 2.75, 2.92, 2.97, 3.0, 3.02, 3.06, 3.19], "O": [2.79, 2.9, 3.15, 3.22, 3.31, 3.36], "Si": [3.29]}, "next_atom_beyond_those_A": 3.46, "Voronoi_volume_A3": 19.2, "from_the_nearest_Ir_site_A": 0.55, "Bader_charge_e": 0.87}, "emptiest_Ir_site_before_it_was_emptied": {"height_A": -1.0, "neighbours_A": {"O": [2.06]}, "next_atom_beyond_those_A": 2.62, "Voronoi_volume_A3": 13.9}, "nearest_atom_to_that_site_now_A": 2.04, "Pb_to_that_A": 2.56, "over_the_lowest_form_eV": {"r²SCAN": 0.0}}, {"form": "B", "Pb": {"height_A": -0.49, "neighbours_A": {"Ir": [2.69, 2.76, 2.88, 2.94, 2.99, 3.11, 3.16, 3.24], "O": [2.85, 2.91, 3.11, 3.37, 3.4], "Si": [3.38]}, "next_atom_beyond_those_A": 3.44, "Voronoi_volume_A3": 20.0, "from_the_nearest_Ir_site_A": 0.58, "Bader_charge_e": 0.86}, "emptiest_Ir_site_before_it_was_emptied": {"height_A": -0.97, "neighbours_A": {"O": [2.09]}, "next_atom_beyond_those_A": 2.63, "Voronoi_volume_A3": 14.1}, "nearest_atom_to_that_site_now_A": 2.44, "Pb_to_that_A": 2.45, "over_the_lowest_form_eV": {"r²SCAN": 0.28}}, {"form": "C", "Pb": {"height_A": -0.08, "neighbours_A": {"O": [2.31, 2.74, 2.93], "Ir": [2.6, 2.63]}, "next_atom_beyond_those_A": 3.15, "Voronoi_volume_A3": 20.9, "from_the_nearest_Ir_site_A": 1.52, "Bader_charge_e": 1.1}, "emptiest_Ir_site_before_it_was_emptied": {"height_A": -0.98, "neighbours_A": {"Ir": [2.61, 2.65, 2.67, 2.69, 2.69, 2.69, 2.71, 2.71, 2.78]}, "next_atom_beyond_those_A": 3.09, "Voronoi_volume_A3": 16.2}, "nearest_atom_to_that_site_now_A": 1.66, "Pb_to_that_A": 1.66, "host_atoms_well_off_their_sites": 1, "over_the_lowest_form_eV": {"r²SCAN": 1.19}}], "lowest_form_over_the_lowest_state_of_Pb_here_eV": {"r²SCAN": 0.0, "PBEsol": 0.0, "RPBE": 0.0}, "main_hops": [{"hop": 1, "between_forms": ["B", "C"], "atoms_that_move_A": [["Ir", 2.83], ["Pb", 1.37], ["O", 1.13]], "Pb_at_the_top": {"height_A": -0.44, "neighbours_A": {"Ir": [2.61, 2.69, 2.9, 2.96, 3.01, 3.03, 3.18, 3.19], "O": [2.84, 2.84, 3.21, 3.26], "Si": [3.29]}, "next_atom_beyond_those_A": 3.34, "Voronoi_volume_A3": 18.7, "Bader_charge_e": 0.83}, "top_over_its_two_ends_eV": {"r²SCAN": [2.9, 1.99]}, "top_over_the_lowest_form_eV": {"r²SCAN": 3.18}}, {"hop": 2, "between_forms": ["one that isn't listed", "one that isn't listed"], "atoms_that_move_A": [["Ir", 3.06], ["Pb", 2.16], ["O", 1.09]], "Pb_at_the_top": {"height_A": 0.47, "neighbours_A": {"O": [2.43, 2.45, 2.7, 2.71, 2.91], "Ir": [2.67, 2.97, 3.0]}, "next_atom_beyond_those_A": 3.05, "Voronoi_volume_A3": 17.5, "Bader_charge_e": 1.14}, "top_over_the_lowest_form_eV": {"r²SCAN": 3.2}}], "lowest_route_along_[-101]": {"hops_in_a_repeat": 14, "repeat_A": {"[-101]": 6.8, "[1-21]": 7.06}, "highest_hop": 2, "migration_barrier_eV": {"r²SCAN": 3.2, "PBEsol": 3.35, "RPBE": 3.15}}, "lowest_route_along_[1-21]": {"hops_in_a_repeat": 14, "repeat_A": {"[-101]": 6.8, "[1-21]": 7.06}, "highest_hop": 2, "migration_barrier_eV": {"r²SCAN": 3.2, "PBEsol": 3.35, "RPBE": 3.15}}}, {"defect": "Pb as an interstitial, or on a site beside an interstitial Ir atom", "not_calculated": "The learned potential put this defect's forms, and any routes that it found, over 1 eV above another's."}], "result": {"in the perfect crystal": {"carried_in_r²SCAN_by": "Pb in place of Ir, with one Ir vacancy", "activation_energy_eV": {"r²SCAN": 3.62, "PBEsol": 3.97, "RPBE": 3.38}}, "along [-101]": {"carried_in_r²SCAN_by": "Pb in place of Ir, with one Ir vacancy", "activation_energy_eV": {"r²SCAN": 3.2, "PBEsol": 3.35, "RPBE": 3.15}}, "along [1-21]": {"carried_in_r²SCAN_by": "Pb in place of Ir, with one Ir vacancy", "activation_energy_eV": {"r²SCAN": 3.2, "PBEsol": 3.35, "RPBE": 3.15}}, "segregation_energy_eV_negative_if_bound": {"r²SCAN": -3.26, "PBEsol": -3.23, "RPBE": -3.21}, "easiest_top_over_the_lowest_state_in_the_perfect_crystal_eV": {"r²SCAN": -0.06, "PBEsol": 0.11, "RPBE": -0.06}, "easiest_direction_less_the_perfect_crystal_eV": {"r²SCAN": -0.43, "PBEsol": -0.62, "RPBE": -0.23}, "agreement": "The methods agree on the sign. In r²SCAN, PBEsol and RPBE the activation energy is lower along the interface. They span 0.39 eV, or 63% of the largest.", "with_the_segregation_energy_counted": {"about": "That difference plus the segregation energy is the change in the activation energy of the flux of Pb, while it's dilute and in equilibrium with the perfect crystal. A strongly bound one soon fills its sites, and then gains less.", "easiest_direction_less_the_perfect_crystal_eV": {"r²SCAN": -3.69, "PBEsol": -3.85, "RPBE": -3.44}, "agreement": "The methods agree on the sign. In r²SCAN, PBEsol and RPBE that flux has a lower activation energy along the interface. They span 0.41 eV, or 11% of the largest."}, "log10_rates": {"about": "The common logarithm of (kT/h) exp(−E/kT), per second, with that activation energy as E. The prefactor is assumed, and entropies and correlation are left out, so it may be off by a few powers of ten.", "at_100_C": {"easiest direction": {"r²SCAN": -30.3, "PBEsol": -32.4, "RPBE": -29.7, "spread": 2.7}, "perfect crystal": {"r²SCAN": -36.0, "PBEsol": -40.7, "RPBE": -32.8, "spread": 7.9}}, "at_400_C": {"easiest direction": {"r²SCAN": -10.8, "PBEsol": -11.9, "RPBE": -10.4, "spread": 1.5}, "perfect crystal": {"r²SCAN": -14.0, "PBEsol": -16.6, "RPBE": -12.2, "spread": 4.4}}}}, "structures": {"of": "Pb in place of Ir, with one Ir vacancy, at the interface, relaxed in r²SCAN", "cell_A": [[9.5154, 2.3545, 0.0], [-6.7967, 7.0634, 0.0], [0.8996, 0.0481, 23.8872]], "interface_at_z_A": 11.94, "symbols": "Si Si Si Si O O O O O O O O Ir Ir Ir Ir Ir Ir Ir Ir Ir Ir Ir Ir Ir O O O O O O O O Si Si Si Si O O O O O O O O Si Si Si Si O O O O O O O O Si Si Si Si O O O O O O O O Si Si Si Si O O O O O O O O Ir Ir Ir Ir Ir Ir Ir Ir Ir Ir Ir Ir Ir Ir Ir Ir Ir Ir Ir Ir Ir Ir Ir Ir Ir Ir Ir Ir Ir Ir Ir Ir Ir Ir Ir Ir Ir Ir Ir Ir Ir Ir Ir Ir Ir Ir Ir Ir Ir Ir Ir Ir Ir Ir Ir Ir Ir Ir Ir Ir Ir Ir Ir Pb", "lowest_form_A": [[6.92, 3.02, 21.11], [3.66, 5.94, 20.97], [1.98, 1.24, 21.06], [-1.11, 5.53, 21.12], [6.95, 1.86, 22.28], [3.87, 4.54, 21.79], [-5.1, 6.9, 21.82], [-1.07, 4.18, 21.99], [-1.36, 6.79, 22.16], [1.69, 2.42, 22.22], [2.85, 6.95, 21.95], [6.92, 4.42, 21.89], [-5.23, 6.78, 23.82], [-0.68, 2.0, 0.01], [-2.09, 4.31, 0.05], [-2.53, 6.75, 23.87], [1.99, 2.03, 0.01], [0.62, 4.4, 0.06], [-0.79, 6.67, 0.04], [4.71, 2.02, 0.02], [4.2, 4.46, 23.78], [2.86, 6.81, 23.87], [7.37, 2.01, 0.01], [6.94, 4.45, 23.86], [4.71, 6.74, 0.04], [-2.16, 7.59, 13.0], [1.89, 5.07, 12.95], [0.51, -0.16, 12.45], [6.04, 5.27, 12.84], [0.64, 7.41, 13.0], [3.33, 2.82, 12.99], [5.48, 7.8, 12.89], [-0.6, 2.27, 12.55], [0.96, 6.06, 13.84], [4.26, 1.84, 13.88], [5.64, 6.52, 13.86], [-0.12, 0.98, 13.47], [5.6, 2.68, 14.29], [1.78, 6.42, 15.18], [1.03, 1.53, 14.44], [-2.83, 4.63, 14.99], [-0.38, 5.25, 14.26], [3.54, 1.39, 15.24], [4.31, 5.99, 14.59], [8.17, 2.81, 14.38], [6.84, 2.81, 15.33], [3.2, 5.89, 15.75], [2.0, 1.19, 15.68], [-1.37, 5.05, 15.52], [6.8, 1.57, 16.36], [3.03, 4.37, 16.29], [-5.05, 6.73, 16.12], [-0.98, 3.79, 16.46], [-1.36, 6.38, 16.44], [1.72, 2.17, 16.93], [3.61, 6.8, 17.01], [6.78, 4.18, 16.19], [-0.59, 7.48, 17.33], [2.41, 3.51, 17.52], [4.02, 8.28, 17.45], [7.54, 5.15, 17.26], [-1.66, 8.06, 18.39], [1.26, 4.32, 18.31], [2.79, 9.03, 18.16], [6.47, 5.94, 18.18], [0.68, 6.86, 18.12], [3.62, 3.14, 18.52], [-4.28, 5.86, 18.51], [-1.05, 1.94, 18.25], [1.25, 5.73, 19.12], [4.46, 2.07, 19.39], [-3.48, 4.7, 19.29], [9.22, 3.2, 19.11], [5.64, 2.85, 20.16], [2.77, 5.92, 19.61], [1.0, 1.5, 19.81], [-2.2, 5.42, 19.95], [0.33, 5.72, 20.44], [3.49, 1.37, 20.49], [5.13, 6.44, 20.48], [8.24, 2.68, 20.27], [-4.82, 5.98, 2.14], [0.62, 1.25, 2.19], [-0.74, 3.6, 2.21], [-2.12, 5.94, 2.21], [3.33, 1.27, 2.15], [1.99, 3.62, 2.19], [0.62, 5.97, 2.13], [-0.75, 8.32, 2.24], [4.67, 3.61, 2.12], [3.32, 5.96, 2.16], [1.99, 8.33, 2.12], [7.42, 3.62, 2.12], [6.03, 5.95, 2.18], [-3.48, 5.19, 4.4], [-4.84, 7.52, 4.38], [0.6, 2.82, 4.41], [-0.76, 5.18, 4.4], [-2.11, 7.54, 4.42], [3.32, 2.82, 4.39], [1.98, 5.19, 4.41], [0.61, 7.53, 4.38], [6.04, 2.82, 4.4], [4.69, 5.17, 4.4], [3.32, 7.52, 4.4], [8.76, 2.82, 4.37], [-2.12, 2.82, 4.36], [-2.12, 4.39, 6.64], [-3.48, 6.76, 6.64], [1.97, 2.05, 6.62], [0.6, 4.4, 6.61], [-0.75, 6.75, 6.6], [4.68, 2.06, 6.63], [3.32, 4.4, 6.6], [1.95, 6.75, 6.62], [7.39, 2.06, 6.65], [6.03, 4.4, 6.62], [4.67, 6.76, 6.63], [-6.21, 6.76, 6.61], [-0.75, 2.05, 6.61], [-0.79, 3.6, 8.84], [-2.14, 6.0, 8.84], [3.31, 1.28, 8.9], [1.95, 3.63, 8.87], [0.6, 5.98, 8.83], [-0.77, 8.33, 8.86], [4.65, 3.61, 8.84], [3.31, 5.98, 8.9], [1.9, 8.36, 8.87], [7.4, 3.64, 8.81], [6.04, 5.98, 8.86], [-4.88, 5.99, 8.8], [0.57, 1.26, 8.81], [0.58, 2.85, 10.96], [-0.8, 5.21, 10.96], [-2.18, 7.54, 11.03], [3.28, 2.84, 11.03], [1.97, 5.17, 11.01], [0.57, 7.44, 11.02], [4.68, 5.3, 11.02], [3.24, 7.61, 10.98], [-2.13, 2.97, 11.14], [-3.55, 5.27, 10.98], [1.84, 0.51, 10.96], [6.27, 2.84, 11.48]], "top_of_the_easiest_route_A": [[6.92, 3.02, 21.11], [3.66, 5.94, 20.97], [1.98, 1.24, 21.06], [-1.11, 5.53, 21.12], [6.95, 1.86, 22.28], [3.87, 4.54, 21.79], [-5.1, 6.9, 21.82], [-1.07, 4.18, 21.99], [-1.36, 6.79, 22.16], [1.69, 2.42, 22.22], [2.85, 6.95, 21.95], [6.92, 4.42, 21.89], [-5.23, 6.78, 23.82], [-0.68, 2.0, 0.01], [-2.09, 4.31, 0.05], [-2.53, 6.75, 23.87], [1.99, 2.03, 0.01], [0.62, 4.4, 0.06], [-0.79, 6.67, 0.04], [4.71, 2.02, 0.02], [4.2, 4.46, 23.78], [2.86, 6.81, 23.87], [7.37, 2.01, 0.01], [6.94, 4.45, 23.86], [4.71, 6.74, 0.04], [-1.16, 9.07, 12.89], [1.96, 5.09, 12.94], [-0.38, 0.2, 12.93], [5.86, 5.5, 12.69], [0.63, 7.33, 12.92], [3.24, 2.93, 12.92], [4.31, 7.62, 12.88], [-0.68, 2.79, 12.82], [1.05, 6.07, 13.84], [4.41, 2.39, 13.88], [5.37, 6.71, 13.71], [-0.57, 1.52, 13.86], [5.1, 3.29, 15.02], [1.93, 6.55, 15.1], [0.87, 1.67, 14.64], [-2.86, 5.16, 14.33], [-0.26, 5.29, 14.38], [3.52, 1.29, 14.77], [4.59, 6.08, 14.97], [7.73, 3.6, 14.85], [6.51, 3.11, 15.78], [3.27, 6.11, 15.89], [2.12, 1.29, 15.62], [-1.56, 5.18, 15.33], [6.67, 1.58, 16.28], [3.11, 4.64, 16.49], [-4.84, 6.86, 16.19], [-1.53, 3.79, 16.17], [-1.5, 6.39, 16.4], [2.05, 2.3, 16.86], [3.44, 7.15, 17.11], [6.5, 4.09, 17.05], [-0.69, 7.5, 17.29], [2.51, 3.66, 17.6], [3.94, 8.61, 17.51], [7.34, 5.4, 17.46], [-1.77, 8.12, 18.32], [1.23, 4.36, 18.29], [2.71, 9.57, 17.91], [6.3, 6.38, 18.17], [0.58, 6.87, 18.08], [3.63, 3.27, 18.68], [-4.56, 6.16, 18.77], [-1.02, 2.54, 18.48], [1.22, 5.77, 19.1], [4.43, 2.09, 19.42], [-3.63, 4.98, 19.4], [9.16, 3.56, 19.1], [5.64, 2.79, 20.2], [2.74, 5.96, 19.61], [1.0, 1.63, 19.84], [-2.28, 5.59, 20.02], [0.3, 5.73, 20.41], [3.48, 1.34, 20.49], [5.11, 6.51, 20.54], [8.21, 2.83, 20.16], [-4.81, 5.96, 2.14], [0.63, 1.22, 2.19], [-0.73, 3.57, 2.2], [-2.1, 5.92, 2.21], [3.34, 1.24, 2.14], [2.0, 3.59, 2.19], [0.63, 5.96, 2.13], [-0.73, 8.3, 2.23], [4.7, 3.6, 2.13], [3.34, 5.94, 2.15], [2.0, 8.31, 2.11], [7.43, 3.59, 2.12], [6.05, 5.92, 2.18], [-3.45, 5.14, 4.38], [-4.81, 7.48, 4.37], [0.65, 2.77, 4.4], [-0.72, 5.13, 4.36], [-2.08, 7.49, 4.4], [3.35, 2.78, 4.37], [2.0, 5.13, 4.39], [0.64, 7.49, 4.38], [6.06, 2.78, 4.42], [4.7, 5.13, 4.4], [3.35, 7.48, 4.4], [8.79, 2.77, 4.39], [-2.08, 2.76, 4.37], [-2.09, 4.31, 6.6], [-3.45, 6.68, 6.59], [2.01, 1.97, 6.64], [0.64, 4.33, 6.6], [-0.71, 6.7, 6.58], [4.71, 1.98, 6.62], [3.36, 4.32, 6.62], [2.0, 6.69, 6.6], [7.44, 1.99, 6.63], [6.07, 4.33, 6.61], [4.71, 6.68, 6.62], [-6.15, 6.69, 6.62], [-0.72, 1.98, 6.61], [-0.76, 3.52, 8.8], [-2.04, 5.88, 8.68], [3.36, 1.15, 8.87], [1.96, 3.5, 8.87], [0.66, 5.9, 8.82], [-0.69, 8.23, 8.85], [4.73, 3.49, 8.87], [3.37, 5.87, 8.86], [2.04, 8.23, 8.87], [7.41, 3.53, 8.92], [6.1, 5.88, 8.82], [-4.76, 5.91, 8.84], [0.62, 1.18, 8.85], [0.55, 2.79, 11.01], [-0.85, 5.16, 10.89], [3.33, 2.82, 10.95], [1.98, 5.1, 10.99], [0.69, 7.41, 10.98], [5.98, 2.56, 11.03], [4.77, 5.12, 10.94], [3.48, 7.44, 10.97], [8.8, 2.7, 10.96], [-2.16, 2.88, 11.16], [3.74, -0.62, 10.84], [-4.84, 7.65, 12.42]]}, "notes_on_the_results": {"doubts": ["For Pb on a site, at the interface: the host can rebuild around it into a structure that is 0.12 eV lower in r²SCAN, at the relaxations' settings. That was set aside, so its forms here are only metastable."]}, "run_times": ["search for forms and paths on the learned potential PET-MAD, 22 runs (107 to 146 atoms): 2 to 4,426 s each on 8 vCPUs (AMD EPYC, Intel Xeon).", "search for forms and paths on the learned potential PET-MAD, 2 runs (145 to 147 atoms): 7,364 to 12,453 s each on 16 vCPUs (AMD EPYC, Intel Xeon).", "force constants on the learned potential PET-MAD, from which DFT's optimiser starts, 16 runs (145 to 146 atoms): 42 to 310 s each on 8 vCPUs (AMD EPYC, Intel Xeon).", "r²SCAN relaxations of forms, paths and saddles in the DFT code, 22 runs (145 to 146 atoms): 13 to 435 s each on one H100.", "r²SCAN single point, with a search for lower electronic states, in the DFT code, 12 runs (107 to 146 atoms): 41 to 64 s each on one H100.", "PBEsol stresses of the perfect crystal, for its lattice, in the DFT code (1 atoms): 5 s on 16 vCPUs (AMD EPYC).", "PBEsol single point, with a search for lower electronic states, in the DFT code, 8 runs (107 to 146 atoms): 24 to 34 s each on one H100.", "RPBE stresses of the perfect crystal, for its lattice, in the DFT code (1 atoms): 5 s on 16 vCPUs (AMD EPYC).", "RPBE single point, with a search for lower electronic states, in the DFT code, 8 runs (107 to 146 atoms): 24 to 38 s each on one H100.", "r²SCAN single point, with a search for lower electronic states, in the DFT code, 2 runs (108 to 146 atoms): 48 to 49 s each on one H200.", "PBEsol single point, with a search for lower electronic states, in the DFT code, 2 runs (108 to 146 atoms): 22 s each on one H200.", "RPBE single point, with a search for lower electronic states, in the DFT code, 2 runs (108 to 146 atoms): 22 to 29 s each on one H200.", "r²SCAN relaxations of forms, paths and saddles in the DFT code, 5 runs (107 to 108 atoms): 422 to 803 s each on 8 vCPUs (AMD EPYC 9755)."]}